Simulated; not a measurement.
{"title": "The resistivity that dilute O adds to Al3Hf", "method": "Plane-wave PAW DFT in our DFT code, at 570 eV with a Fermi–Dirac smearing of 0.1 eV. In a small cell of 64 sites, r²SCAN relaxed each defect from one or more shaken starts with no symmetry, and the lowest end was searched for lower electronic and magnetic states in each functional but LAK, which is run without spin, and only where r²SCAN finds no moment. A moment that gains under 0.01 eV is dropped. That form, and up to two within 0.2 eV of it, were then relaxed with their symmetry held in a large cell of 256 sites at the crystal's own lattice, which chose between them. The resistivity is that of a lone defect in the infinite metal, to all orders in the large cell's self-consistent potential (on 3×3×3 k-points), and is averaged over its equivalent sites and orientations. One at.% is one defect for each 100 of the crystal's atoms. PBEsol, RPBE and LAK take the same structure, scaled to their own volume of the crystal. It's the cold, dilute limit, with no phonons, clusters or Kondo effect, and with no spin–orbit coupling unless that is named.", "our tests": "In our r²SCAN tests on about ten symmetric defects in six good metals, a denser mesh or a smearing of 0.04 eV changed the resistivity by at most 2%, and a cell of half the size by at most 4% (or 5% for one very weak scatterer). On 28 impurities' places, about twice as many fresh starts of the same kinds found nothing lower by more than about 0.01 eV, but other kinds of start often did. The functionals' spread is no bound on the error. Every guest between the sites also had a separate search, which began with it in a host atom's place. That found a lower form for about one in twelve, all in compounds, and their records give that form or tell of it. About half of all the guests between the sites also had a wider search in VASP, which led to a form lower than ours for about 4% of them, so some of the rest probably have one too. Where H, B, C, N, O, F, P, S, Cl or Ar stands for a host atom, it was also searched from farther off that site. That found a lower form or pair at about one site in five, as their records say. Other guests had that search only in a few roomy hosts. About 600 of the searched sites also had a wider search in VASP, which led to a still lower form or pair at about 4% of them, so some of the rest probably have one too.", "lab check": "This method passed its lab check on elemental metals. The main method differed from the measured residual resistivities of 67 solutes and vacancies, in 12 elemental metals, by 30% on average, where our limit for passing is 35%. The 6 vacancies were off by a factor of 1.6 on average (5 too high), and the 12 solutes in cobalt by a factor of 1.6 on average (11 too low). The worst was a magnetic solute, too low by a factor of 4.9 in r²SCAN, but within a quarter in three other functionals. The main method differed from 6 less certain values, among them Ru's only two, by a factor of 2.3 on average. We found no measurement for Rh, Ir or a compound.", "host": {"formula": "Al3Hf", "structure": "D022", "space group": "I4/mmm (139)", "a, b and c in r²SCAN, Å": [3.923, 3.923, 8.852]}, "defects": [{"defect": "O between the sites", "the added resistivity in the dilute limit, in µΩ·cm per at.%, as a mean over directions": {"r²SCAN": 21.6, "PBEsol": 21.9, "RPBE": 21.5, "LAK": 20.7}, "the methods' range, as % of their mean": 6, "that resistivity along each axis, in r²SCAN": {"a": 19.2, "c": 26.3}, "that resistivity from the small cell, in r²SCAN": {"relaxed": 21.0, "relaxed, with spin–orbit coupling": 21.4}, "the relaxed defect, in r²SCAN": {"nearest atoms' distances from it, Å (and those of their sites in the perfect crystal)": ["1 Al at 1.79 (1.53)", "1 Al at 1.84 (1.68)", "2 Hf at 2.17 (2.15)"], "largest move of a host atom, Å": 0.42, "swelling of the crystal at a fixed number of sites, Å³, from the stress": 10.4, "Bader charge, e": -1.75, "host atoms' median Bader charges, e": {"Hf": 0.73}}, "search": {"starts": 7, "of which ended in this form": 2, "next lowest ends, in r²SCAN": [{"eV higher, in the large cell": 0.03, "nearest atoms": {"Hf": 1, "Al": 4}, "shortest distance, Å": 2.05}, {"eV higher, in the large cell": 0.05, "nearest atoms": {"Al": 3, "Hf": 1}, "shortest distance, Å": 1.82}]}, "doubts": ["Some of these results are doubtful; see the notes after them."], "notes_on_the_results": {"doubts": ["Another form lies within 0.04 eV, and may be the real one."]}}, {"defect": "O bound to a vacancy on the Hf site", "the added resistivity in the dilute limit, in µΩ·cm per at.%, as a mean over directions": {"r²SCAN": 36.2, "PBEsol": 36.8, "RPBE": 36.6, "LAK": 35.5}, "the methods' range, as % of their mean": 4, "that resistivity along each axis, in r²SCAN": {"a": 32.6, "c": 43.5}, "that resistivity from the small cell, in r²SCAN": {"relaxed": 36.5, "with the host's atoms left on their sites": 41.0, "relaxed, with spin–orbit coupling": 36.9}, "the relaxed defect, in r²SCAN": {"nearest atoms' distances from it, Å (and those of their sites in the perfect crystal)": ["1 Al at 1.82 (1.58)", "2 Al at 1.90 (2.08)"], "largest move of a host atom, Å": 0.38, "distance from the site's middle, Å": 1.83, "swelling of the crystal at a fixed number of sites, Å³, from the stress": -1.0, "Bader charge, e": -1.82, "host atoms' median Bader charges, e": {"Hf": 0.73}}, "search": {"starts": 6, "of which ended in this form": 3, "next lowest ends, in r²SCAN": [{"eV higher, in the large cell": 0.25, "nearest atoms": {"Al": 3}, "shortest distance, Å": 1.82}, {"eV higher, in the small cell": 0.42, "nearest atoms": {"Al": 4}, "shortest distance, Å": 2.0}, {"eV higher, in the small cell": 2.07, "nearest atoms": {"Al": 4}, "shortest distance, Å": 1.88}]}}, {"defect": "O on the Al site 2b", "the added resistivity in the dilute limit, in µΩ·cm per at.%, as a mean over directions": {"r²SCAN": 46.6, "PBEsol": 46.7, "RPBE": 46.7, "LAK": 45.8}, "the methods' range, as % of their mean": 2, "that resistivity along each axis, in r²SCAN": {"a": 43.8, "c": 52.0}, "that resistivity from the small cell, in r²SCAN": {"relaxed": 45.8, "with the host's atoms left on their sites": 16.8, "relaxed, with spin–orbit coupling": 46.6}, "the relaxed defect, in r²SCAN": {"nearest atoms' distances from it, Å (and those of their sites in the perfect crystal)": ["4 Hf at 2.27 (2.77)"], "largest move of a host atom, Å": 0.5, "swelling of the crystal at a fixed number of sites, Å³, from the stress": -5.7, "Bader charge, e": -1.34, "host atoms' median Bader charges, e": {"Hf": 0.73}}, "search": {"starts": 6, "of which ended in this form": 2, "next lowest ends, in r²SCAN": [{"eV higher, in the large cell": 0.25, "nearest atoms": {"Al": 1, "Hf": 2}, "shortest distance, Å": 1.85}, {"eV higher, in the small cell": 0.79, "nearest atoms": {"Al": 2, "Hf": 2}, "shortest distance, Å": 1.83}, {"eV higher, in the small cell": 0.93, "nearest atoms": {"Al": 1, "Hf": 3}, "shortest distance, Å": 1.8}]}}, {"defect": "O bound to a vacancy on the Al site 4d", "the added resistivity in the dilute limit, in µΩ·cm per at.%, as a mean over directions": {"r²SCAN": 43.2, "PBEsol": 42.5, "RPBE": 43.1, "LAK": 43.2}, "the methods' range, as % of their mean": 2, "that resistivity along each axis, in r²SCAN": {"a": 41.9, "c": 45.6}, "that resistivity from the small cell, in r²SCAN": {"relaxed": 42.6, "with the host's atoms left on their sites": 40.7, "relaxed, with spin–orbit coupling": 43.6}, "the relaxed defect, in r²SCAN": {"nearest atoms' distances from it, Å (and those of their sites in the perfect crystal)": ["1 Al at 1.82 (1.66)", "2 Hf at 2.08 (2.20)"], "largest move of a host atom, Å": 0.4, "distance from the site's middle, Å": 1.47, "swelling of the crystal at a fixed number of sites, Å³, from the stress": 5.5, "Bader charge, e": -1.54, "host atoms' median Bader charges, e": {"Hf": 0.73}}, "search": {"starts": 10, "of which ended in this form": 1, "next lowest ends, in r²SCAN": [{"eV higher, in the large cell": 0.01, "nearest atoms": {"Al": 3, "Hf": 1}, "shortest distance, Å": 1.95}, {"eV higher, in the large cell": 0.11, "nearest atoms": {"Al": 2, "Hf": 1}, "shortest distance, Å": 1.86}, {"eV higher, in the small cell": 1.02, "nearest atoms": {"Al": 1, "Hf": 3}, "shortest distance, Å": 1.81}]}, "doubts": ["Some of these results are doubtful; see the notes after them."], "notes_on_the_results": {"doubts": ["Another form lies within 0.04 eV, and may be the real one."]}}], "where it sits": {"about": "Each place's energy over the lowest one's, in eV, with any host atom that it replaces returned to the crystal. Vibrations are left out, and this doesn't say how much dissolves. The energies depend on the host's chemical potentials, and are given at the two outer bounds, where one of its own point defects costs nothing. A compound that forms a second phase first can stop an eV or more short of either. A functional is left out if those defects lack it, or if in it they would form by themselves. A place that is lowest at both bounds is lowest at any composition, and otherwise these don't settle it.", "at the bound that is rich in Al": {"between the sites": {"r²SCAN": 0.71, "PBEsol": 0.57, "RPBE": 0.72}, "bound to a vacancy on the Hf site": {"r²SCAN": 0.0, "PBEsol": 0.0, "RPBE": 0.0}, "on the Al site 2b": {"r²SCAN": 1.88, "PBEsol": 1.56, "RPBE": 1.68}, "bound to a vacancy on the Al site 4d": {"r²SCAN": 2.99, "PBEsol": 2.81, "RPBE": 2.7}}, "at the bound that is rich in Hf": {"between the sites": {"r²SCAN": 0.0, "PBEsol": 0.0, "RPBE": 0.0}, "bound to a vacancy on the Hf site": {"r²SCAN": 1.71, "PBEsol": 1.64, "RPBE": 1.44}, "on the Al site 2b": {"r²SCAN": 0.37, "PBEsol": 0.25, "RPBE": 0.24}, "bound to a vacancy on the Al site 4d": {"r²SCAN": 1.48, "PBEsol": 1.5, "RPBE": 1.25}}, "halfway between those": {"between the sites": {"r²SCAN": 0.0, "PBEsol": 0.0, "RPBE": 0.0}, "bound to a vacancy on the Hf site": {"r²SCAN": 0.5, "PBEsol": 0.53, "RPBE": 0.36}, "on the Al site 2b": {"r²SCAN": 0.77, "PBEsol": 0.62, "RPBE": 0.6}, "bound to a vacancy on the Al site 4d": {"r²SCAN": 1.88, "PBEsol": 1.87, "RPBE": 1.61}}}, "series": ["The resistivity of O between the sites in conductors for wiring", "The resistivity of foreign atoms between the sites of Al3Hf", "The resistivity of O in place of an atom in conductors for wiring", "The resistivity of foreign atoms on the Hf site of Al3Hf", "The resistivity of foreign atoms on the Al site 2b of Al3Hf", "The resistivity of foreign atoms on the Al site 4d of Al3Hf"], "structures, in r²SCAN": {"crystal": {"primitive vectors, Å": [[0.0, -3.923, 0.0], [-3.923, 0.0, 0.0], [1.9615, -1.9615, -4.4261]], "atoms, Å": ["Hf 0 0 0", "Al -1.9615 -1.9615 0", "Al 0 -1.9615 -2.213", "Al -1.9615 -3.923 -2.213"], "supercell, in primitive vectors": [[2, -2, -4], [-3, -1, -2], [1, 3, -2]]}, "O between the sites": {"place in the crystal, Å": [-1.962, 0.461, 0.758], "nearest atoms, from there": ["O 0 0 0", "Al 0 -0.427 1.734", "Al 0 1.579 -0.953", "Hf 1.972 -0.485 -0.771", "Hf -1.972 -0.485 -0.771", "Al 0 -2.505 -1.168", "Al -2.046 1.582 1.53", "Al 2.046 1.582 1.53", "Al 0 -0.478 -3.083", "Al -1.973 -2.442 1.472", "Al 1.973 -2.442 1.472", "Al 0 3.429 1.441", "Al 1.957 1.501 -2.98", "Al -1.957 1.501 -2.98", "Hf 0 1.528 3.683", "Hf 1.974 3.466 -0.756", "Hf -1.974 3.466 -0.756", "Al -3.908 -0.464 1.468", "Al 3.908 -0.464 1.468", "Al -1.987 -0.448 3.706", "Al 1.987 -0.448 3.706", "Al 3.92 1.499 -0.752", "Al -3.92 1.499 -0.752", "Al 2.015 -2.437 -3.021", "Al -2.015 -2.437 -3.021", "Hf 0 -2.428 3.663"]}, "O bound to a vacancy on the Hf site": {"place in the crystal, Å": [0.0, 0.0, 0.0], "nearest atoms, from there": ["O -1.705 0 -0.655", "Al -1.711 -1.722 0.148", "Al -1.711 1.722 0.148", "Al 1.779 1.785 -0.024", "Al 1.779 -1.785 -0.024", "Al 2.012 0 2.239", "Al 0.003 1.995 2.274", "Al 2.018 0 -2.254", "Al 0.003 -1.995 2.274", "Al 0.044 -2.082 -2.287", "Al 0.044 2.082 -2.287", "Al -2.014 0 2.385", "Al -2.061 0 -2.439", "Hf -0.003 -3.906 -0.002", "Hf -0.003 3.906 -0.002", "Hf 3.915 0 -0.002", "Hf -3.955 0 -0.002", "Al 0.012 0 -4.4", "Al -0.005 0 4.456", "Al -1.965 3.91 -2.214", "Al -1.965 -3.91 -2.214", "Al -3.911 1.955 2.222", "Al -3.911 -1.955 2.222", "Al 1.966 -3.918 2.211", "Al 1.966 3.918 2.211"]}, "O on the Al site 2b": {"place in the crystal, Å": [-1.962, -1.962, 0.0], "nearest atoms, from there": ["O 0 0 0", "Hf 1.605 -1.605 0", "Hf -1.605 -1.605 0", "Hf 1.605 1.605 0", "Hf -1.605 1.605 0", "Al 0 -1.997 2.407", "Al 0 1.997 2.407", "Al -1.997 0 2.407", "Al 1.997 0 -2.407", "Al 0 -1.997 -2.407", "Al 0 1.997 -2.407", "Al 1.997 0 2.407", "Al -1.997 0 -2.407", "Al 0 -3.885 0", "Al 0 3.885 0", "Al 3.885 0 0", "Al -3.885 0 0", "Hf 0 0 4.477", "Hf 0 0 -4.477"]}, "O bound to a vacancy on the Al site 4d": {"place in the crystal, Å": [0.0, -1.962, -2.213], "nearest atoms, from there": ["O 0 0.533 -1.367", "Al -1.937 0.002 2.044", "Al 1.937 0.002 2.044", "Al -1.987 -2.027 0.016", "Al 1.987 -2.027 0.016", "Hf -1.842 -0.019 -2.169", "Hf 1.842 -0.019 -2.169", "Al 2.036 2.09 0.054", "Al -2.036 2.09 0.054", "Hf 0 -1.964 2.191", "Hf 0 1.98 2.207", "Al 0 2.138 -2.215", "Al 0 -2.099 -2.589", "Al 0 -3.903 -0.001", "Al 3.913 -0.005 -0.014", "Al -3.913 -0.005 -0.014", "Al 0 3.918 0.017", "Al 0 0.002 4.406", "Al 0 -0.032 -4.534", "Al -3.896 1.942 -2.208", "Al 3.896 1.942 -2.208", "Al 3.924 -1.959 -2.203", "Al -3.924 -1.959 -2.203", "Hf -3.928 -1.955 2.215", "Hf 3.928 -1.955 2.215"]}}, "run_times": ["r²SCAN relaxation of the perfect crystal in our DFT code (4 atoms): 13 s on 8 vCPUs (AMD EPYC).", "r²SCAN relaxations from several starts, without symmetry, in our DFT code, 4 runs (64 to 65 atoms): 1,023 to 2,767 s each on 16 vCPUs (AMD EPYC, Intel Xeon).", "r²SCAN relaxation in our DFT code, in which at least one calculation stopped for want of memory, 8 runs: 173 to 3,908 s each on 16 vCPUs (AMD EPYC, Intel Xeon, Intel Xeon 6975P-C).", "r²SCAN relaxation in our DFT code, 8 runs (256 to 257 atoms): 37 to 53 s each on one H100.", "r²SCAN relaxation in our DFT code, 2 runs (256 to 257 atoms): 346 to 1,129 s each on 16 vCPUs (Intel Xeon, Intel Xeon 6975P-C).", "r²SCAN search for lower electronic states in our DFT code, 4 runs (64 to 65 atoms): 377 to 1,028 s each on 16 vCPUs (AMD EPYC, Intel Xeon, Intel Xeon 6975P-C).", "PBEsol stresses of the perfect crystal, for its volume, in our DFT code (4 atoms): 16 s on 8 vCPUs (AMD EPYC).", "PBEsol search for lower electronic states in our DFT code, 4 runs (64 to 65 atoms): 128 to 290 s each on 16 vCPUs (AMD EPYC, Intel Xeon, Intel Xeon 6975P-C).", "RPBE stresses of the perfect crystal, for its volume, in our DFT code (4 atoms): 17 s on 8 vCPUs (AMD EPYC).", "RPBE search for lower electronic states in our DFT code, 4 runs (64 to 65 atoms): 162 to 282 s each on 16 vCPUs (AMD EPYC, Intel Xeon 6975P-C).", "r²SCAN residual resistivity in our DFT code, in which at least one calculation stopped for want of memory, 3 runs: 487 to 846 s each on 16 vCPUs (Intel Xeon, Intel Xeon 6975P-C).", "r²SCAN residual resistivity in our DFT code, 3 runs (256 to 257 atoms): 39 to 48 s each on one H100.", "PBEsol residual resistivity in our DFT code, in which at least one calculation stopped for want of memory, 3 runs: 361 to 928 s each on 16 vCPUs (AMD EPYC, Intel Xeon, Intel Xeon Platinum 8488C).", "PBEsol residual resistivity in our DFT code, 3 runs (256 to 257 atoms): 30 to 39 s each on one H100.", "RPBE residual resistivity in our DFT code, in which at least one calculation stopped for want of memory, 3 runs: 81 to 171 s each on 16 vCPUs (AMD EPYC, Intel Xeon 6975P-C).", "RPBE residual resistivity in our DFT code, 3 runs (256 to 257 atoms): 37 to 55 s each on one H100.", "LAK stresses of the perfect crystal, for its volume, in our DFT code (4 atoms): 22 s on 8 vCPUs (AMD EPYC).", "LAK residual resistivity in our DFT code, in which at least one calculation stopped for want of memory, 3 runs: 93 to 182 s each on 16 vCPUs (AMD EPYC, AMD EPYC 9755, Intel Xeon).", "LAK residual resistivity in our DFT code, 3 runs (256 to 257 atoms): 42 to 45 s each on one H100.", "r²SCAN residual resistivity in our DFT code, 8 runs (64 to 256 atoms): 51 to 513 s each on 16 vCPUs (AMD EPYC, Intel Xeon, Intel Xeon 6975P-C, Intel Xeon Platinum 8375C).", "r²SCAN+SOC residual resistivity in our DFT code, 4 runs (64 to 65 atoms): 468 to 950 s each on 16 vCPUs (AMD EPYC, Intel Xeon, Intel Xeon 6975P-C, Intel Xeon Platinum 8488C).", "r²SCAN single point on the perfect supercell in our DFT code, 2 runs (64 to 256 atoms): 9 to 47 s each on 16 vCPUs (AMD EPYC).", "PBEsol single point on the perfect supercell in our DFT code (256 atoms): 60 s on 16 vCPUs (Intel Xeon).", "RPBE single point on the perfect supercell in our DFT code (256 atoms): 79 s on 16 vCPUs (Intel Xeon 6975P-C).", "r²SCAN stresses of the perfect crystal, for its volume, in our DFT code (4 atoms): 22 s on 8 vCPUs (Intel Xeon).", "PBEsol residual resistivity in our DFT code (256 atoms): 744 s on 16 vCPUs (Intel Xeon).", "RPBE residual resistivity in our DFT code (256 atoms): 322 s on 16 vCPUs (AMD EPYC).", "LAK residual resistivity in our DFT code (256 atoms): 1,026 s on 16 vCPUs (Intel Xeon Platinum 8375C)."]}